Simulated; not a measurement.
{"formula": "Ba2SeS6", "space_group": "P-1", "property": "band gap", "method": {"name": "HSE06, without phonons or spin–orbit coupling, but for the values that name the coupling", "program": "dft", "known_error": "In our tests on 150 semiconductors to which it gave 1 to 4 eV, HSE06 missed the measured gap by 0.3 eV on average, and was up to about 1 eV too narrow in ionic ones."}, "notes": ["HSE06's band edges were sought on its k-mesh, at points where the ground state's bands lie at or near their edges, and where its own levels pointed to a narrower gap. So a place that symmetry doesn't fix is usually taken from those bands, and is only rough.", "Coordinates of k are in the reciprocal axes of the conventional cell."], "values": {"band_gap_eV": 2.0, "gap_type": "indirect", "valence_top_at": "zone-boundary point k = (0.5, 0.5, 0)", "conduction_bottom_at": "near k = (0.36, 0.01, −0.24)", "least_direct_gap_eV": 2.1, "least_direct_gap_at": "near k = (−0.33, 0.15, 0.08)", "band_gap_with_spin_orbit_eV": 2.0}, "structure": {"cell": {"a": 6.223, "b": 8.821, "c": 9.433, "alpha": 76.45, "beta": 87.3, "gamma": 80.09}, "sites": [["Ba", "2i", 0.2417, 0.2675, 0.0416], ["Ba", "2i", 0.2467, 0.7614, 0.5651], ["Se", "2i", 0.3657, 0.8537, 0.1842], ["S", "2i", 0.0192, 0.5, 0.2444], ["S", "2i", 0.1949, 0.8667, 0.9771], ["S", "2i", 0.2428, 0.2635, 0.5337], ["S", "2i", 0.2654, 0.1131, 0.3908], ["S", "2i", 0.2657, 0.4841, 0.3862], ["S", "2i", 0.2954, 0.6598, 0.905]], "relaxed_in": "r²SCAN+rVV10", "starting_structure": "a calculated one from the Alexandria database"}, "ground_state": {"method": "r²SCAN+rVV10", "program": "dft", "energy_above_hull_meV_per_atom": 109, "band_gap_eV": 1.27, "magnetic_order": "none"}, "notes_on_the_results": {"notes": ["Spin–orbit coupling doesn't change the gap in r²SCAN on this structure, and so is taken not to change HSE06's."]}, "run_times": {"this_property": ["HSE06 single point with band energies (18 atoms, 24 k-points, bands at 8 k-points): 25 s on 32 vCPUs (AMD EPYC).", "r²SCAN single point (18 atoms, 24 k-points): 16 s on 4 vCPUs (AMD EPYC).", "r²SCAN single point (18 atoms, 90 k-points): 12 s on 16 vCPUs (AMD EPYC).", "r²SCAN single point with band energies, 4 runs (18 atoms, 24 k-points): from 7 s (bands at 15 k-points) to 23 s (bands at 111 k-points) on 16 vCPUs (AMD EPYC), summing to 57 s.", "r²SCAN+SOC single point with band energies (18 atoms, 24 k-points, with a search for the band edges over many further k-points): 37 s on 16 vCPUs (AMD EPYC).", "Together these used 43 vCPU-minutes.", "Of these, the runs added for a study of the band edges with spin–orbit coupling (methods run: r²SCAN, r²SCAN+SOC) used 29 vCPU-minutes.", "A calculation may also rest on runs that weren't added for it."]}}